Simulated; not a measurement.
{"formula": "V2W3Mo2", "space_group": "C2/m", "property": "electric field gradients and quadrupole couplings", "method": {"name": "r²SCAN", "program": "dft", "known_error": "In our tests on 74 crystals, 83 quadrupole couplings of various elements lay typically 10% from the measured ones, and within 25% four times in five, though small ones can be far off."}, "notes": ["The gradients are for atoms at rest. Vzz is the tensor's principal value of largest size. A coupling is the size of eQVzz/h, for the isotope's tabulated quadrupole moment Q (Stone, IAEA, INDC(NDS)-0833, 2021). A site's number counts its element's sites in the structure's order.", "Spin–orbit coupling is left out, which can move the gradients at and beside W. In our tests it moved some heavy elements' by next to nothing, and Bi's in Bi₂Se₃ by over half.", "We haven't compared a gradient at W1 and W2 with measurement, so the known error doesn't cover it."], "caution": "Some of these results are doubtful; see the notes after them.", "values": {"sites": {"V": {"Vzz_1e21_V_per_m2": -0.79, "asymmetry": 0.67, "Vzz_axis": "at 36° to its shortest bond (to Mo)", "isotope": "51V", "quadrupole_coupling_size_MHz": 0.998, "highest_NQR_line_MHz": 0.204}, "W1": {"Vzz_1e21_V_per_m2": -4.34, "asymmetry": 0.17}, "W2": {"Vzz_1e21_V_per_m2": 1.65, "asymmetry": 0.18}, "Mo": {"Vzz_1e21_V_per_m2": 0.65, "asymmetry": 0.94, "isotope": "95Mo", "quadrupole_coupling_size_MHz": 0.345, "highest_NQR_line_MHz": 0.092}}}, "structure": {"cell": {"a": 9.876, "b": 3.114, "c": 6.916, "beta": 97.73}, "sites": [["V", "4i", 0.1424, 0, 0.4307], ["W", "2a", 0, 0, 0], ["W", "4i", 0.2845, 0, 0.8512], ["Mo", "4i", 0.4289, 0, 0.2908]], "relaxed_in": "r²SCAN", "starting_structure": "a calculated one from the Alexandria database"}, "ground_state": {"method": "r²SCAN", "program": "dft", "energy_above_hull_meV_per_atom": 17, "magnetic_order": "none"}, "notes_on_the_results": {"notes": ["By Löwdin's projections, V's d orbitals hold 3.91 electrons, and dxy + dx²−y² − (dxz + dyz)/2 − dz² is −0.04, with z along the axis of Vzz. These counts move charge from anions to cations, so they compare only between sites with like neighbours, and to about 0.03 electron. A positive imbalance makes Vzz more positive, but uneven p orbitals, which aren't counted, often outweigh it.", "At W1, W2 and Mo, a coarser mesh of k-points may change the gradient by up to a quarter, or by 0.04 × 10²¹ V/m² where it is small.", "Where the asymmetry is near 1, Vzz's sign and axis say little."]}, "run_times": {"this_property": ["r²SCAN single point with electric field gradients, 2 runs (7 atoms): 11 s (1,920 k-points) and 30 s (3,840 k-points) on 16 vCPUs (AMD EPYC).", "r²SCAN single point (7 atoms, 960 k-points): 13 s on 16 vCPUs (AMD EPYC).", "Together these used 14 vCPU-minutes."]}}